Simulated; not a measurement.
{"formula": "GaBr3", "space_group": "P2_1/c", "property": "relaxed structure and ground state", "method": {"name": "r²SCAN+D4", "program": "dft", "in_general": "The crystal is relaxed with density functional theory in a plane-wave PAW code, using r²SCAN+D4, with spin. That is r²SCAN, a meta-GGA functional, with the D4 correction for dispersion forces. DFT starts from a learned potential's guess (PET-MAD or PET-OMat) where that lies near the starting structure, and from the starting structure too where the guess goes far. A few collinear magnetic orders are tried wherever a moment survives, and the relaxation keeps the starting symmetry unless such an order lowers it. All this is at 0 K, for perfectly ordered crystals, without zero-point energy, spin–orbit coupling or a Hubbard U. D4 adds an attraction between pairs of atoms, whose strength goes by their elements, their numbers of neighbours and their estimated charges, and a term for triples. For many elements the pairs' strength can change abruptly with the number of neighbours, which put steps of up to 40 meV per atom in the energies of their measured crystals as we scaled the cells. Such steps turned up with Be, Na, Mg, K, Ca, Cr, Mn, Fe, Co, Ni, Rb, Sr, Tc, Ru, Pd, In, Sn, Cs, Ba, Eu, Re, Os, Tl and Pb, though seldom with some of them. Smaller ones, of up to about 7 meV per atom, also turned up with some of the other elements, most often Mo and W."}, "values": {"volume_Å3_per_atom": 32.65, "density_g_per_cm3": 3.93, "formation_energy_eV_per_atom": -0.922, "band_gap_eV": 3.77, "least_direct_gap_eV": 3.79, "magnetic_order": "none"}, "structure": {"cell": {"a": 8.876, "b": 5.62, "c": 10.999, "beta": 107.81}, "sites": [["Ga", "4e", 0.2004, 0.0022, 0.0495], ["Br", "4e", 0.0011, 0.7239, 0.3845], ["Br", "4e", 0.3282, 0.2481, 0.4523], ["Br", "4e", 0.3303, 0.745, 0.7102]], "relaxed_in": "r²SCAN+D4", "starting_structure": "a measured one from the Crystallography Open Database", "before_relaxation": {"space_group": "P2_1/c", "cell": {"a": 8.874, "b": 5.637, "c": 11.006, "beta": 107.81}, "sites": [["Ga", "4e", 0.2005, 0.0022, 0.0496], ["Br", "4e", 0.0014, 0.7233, 0.385], ["Br", "4e", 0.3276, 0.2485, 0.4531], ["Br", "4e", 0.3297, 0.7439, 0.7096]]}}, "measured": ["Measured at an unlisted temperature: a = 8.874 Å, b = 5.637 Å, c = 11.006 Å and β = 107.81° (Zeitschrift für Kristallographie 219, 88, 2004; COD 8103998). The relaxed volume is 0.3% smaller. In the measured cell, the relaxed fractional coordinates put every atom within 0.02 Å of its measured place."], "notes_on_the_results": {"notes": ["Relaxed GaBr₃: space group P2_1/c, 16 atoms in the primitive cell, 32.65 Å³ per atom, 3.93 g/cm³", "Neighbours: Ga has 4 Br (2 at 2.27 and 2 at 2.46 Å) [GaBr₄ tetrahedron, angles 93 to 123°]. Br1 has 2 Ga at 2.46 Å (87° apart). Br2 has 1 Ga at 2.27 Å. Br3 has 1 Ga at 2.27 Å. The shortest Ga–Ga distance is 3.39 Å.", "The strongest bonds, judged by their lengths, form separate Ga₂Br₆ groups, and the shortest contact between those is Br–Br at 3.85 Å.", "Formation energy: −0.922 eV per atom, from α-Ga (space group Cmce) and solid Br₂ (space group Cmce).", "Magnetism: no moments survive from a start with parallel spins.", "Band gap (r²SCAN+D4): 3.77 eV, indirect, from a point near k = (0.28, 0.34, 0.37) to Γ. The least direct gap is 3.79 eV, at Γ. Here k is in the reciprocal axes of the conventional cell."]}, "run_times": {"this_calculation": ["r²SCAN+D4 single point (16 atoms, 24 k-points, spin-polarised): 12 s on 4 vCPUs (AMD EPYC).", "r²SCAN+D4 relaxation, 2 runs (16 atoms): 6 s (80 k-points, 2 steps) and 7 s (24 k-points, 7 steps) on 16 vCPUs (AMD EPYC).", "r²SCAN+D4 single point with band energies, 2 runs (16 atoms, 24 k-points): 5 s (bands at 26 k-points) and 7 s (bands at 61 k-points) on 16 vCPUs (AMD EPYC).", "r²SCAN+D4 single point with band energies (16 atoms, 24 k-points, bands at 15 k-points): 10 s on 4 vCPUs (AMD EPYC).", "Together these used 8.1 vCPU-minutes."]}}